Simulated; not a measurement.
{"formula": "Mg2Pd3Al9", "space_group": "C2/c", "property": "electric field gradients and quadrupole couplings", "method": {"name": "r²SCAN", "program": "our DFT code", "known_error": "In our tests on 74 crystals, 83 quadrupole couplings of various elements lay typically 10% from the measured ones, and within 25% four times in five, though small ones can be far off."}, "notes": ["The gradients are for atoms at rest. Vzz is the tensor's principal value of largest size. A coupling is the size of eQVzz/h, for the isotope's tabulated quadrupole moment Q (Stone, IAEA, INDC(NDS)-0833, 2021). A site's number counts its element's sites in the structure's order."], "caution": "Some of these results are doubtful; see the notes after them.", "structure": {"cell": {"a": 13.194, "b": 7.39, "c": 10.412, "beta": 115.51}, "sites": [["Mg", "8f", 0.1773, 0.0711, 0.2471], ["Pd", "4c", 0.25, 0.25, 0], ["Pd", "8f", 0.0891, 0.2452, 0.51], ["Al", "4e", 0, 0.3476, 0.25], ["Al", "8f", 0.0555, 0.0751, 0.9149], ["Al", "8f", 0.1016, 0.3214, 0.7504], ["Al", "8f", 0.1036, 0.4076, 0.0645], ["Al", "8f", 0.2228, 0.4108, 0.4248]], "relaxed_in": "r²SCAN", "starting_structure": "a calculated one from the Alexandria database"}, "values": {"sites": {"Mg": {"Vzz_1e21_V_per_m2": 0.28, "asymmetry": 0.46, "isotope": "25Mg", "quadrupole_coupling_size_MHz": 1.35, "highest_NQR_line_MHz": 0.39}, "Pd1": {"Vzz_1e21_V_per_m2": -1.76, "asymmetry": 0.49, "isotope": "105Pd", "quadrupole_coupling_size_MHz": 28.0, "highest_NQR_line_MHz": 8.05}, "Pd2": {"Vzz_1e21_V_per_m2": 2.17, "asymmetry": 0.35, "isotope": "105Pd", "quadrupole_coupling_size_MHz": 34.6, "highest_NQR_line_MHz": 10.1}, "Al1": {"Vzz_1e21_V_per_m2": -1.89, "asymmetry": 0.22, "Vzz_axis": "at 18° to its shortest bond (to Pd)", "isotope": "27Al", "quadrupole_coupling_size_MHz": 6.71, "highest_NQR_line_MHz": 1.99}, "Al2": {"Vzz_1e21_V_per_m2": 1.7, "asymmetry": 0.48, "Vzz_axis": "at 83° to its shortest bond (to Pd)", "isotope": "27Al", "quadrupole_coupling_size_MHz": 6.04, "highest_NQR_line_MHz": 1.74}, "Al3": {"Vzz_1e21_V_per_m2": -1.37, "asymmetry": 0.73, "Vzz_axis": "at 18° to its shortest bond (to Pd)", "isotope": "27Al", "quadrupole_coupling_size_MHz": 4.87, "highest_NQR_line_MHz": 1.35}, "Al4": {"Vzz_1e21_V_per_m2": 2.62, "asymmetry": 0.14, "Vzz_axis": "at 77° to its shortest bond (to Pd)", "isotope": "27Al", "quadrupole_coupling_size_MHz": 9.28, "highest_NQR_line_MHz": 2.77}, "Al5": {"Vzz_1e21_V_per_m2": 2.1, "asymmetry": 0.2, "Vzz_axis": "at 80° to its shortest bond (to Pd)", "isotope": "27Al", "quadrupole_coupling_size_MHz": 7.43, "highest_NQR_line_MHz": 2.21}}}, "ground_state": {"method": "r²SCAN", "program": "our DFT code", "energy_above_hull_meV_per_atom": 17, "magnetic_order": "none"}, "notes_on_the_results": {"notes": ["By Löwdin's projections, Al1's p orbital along the axis of Vzz holds 0.82 electrons, and the two across it 0.74 each on average; Al4's p orbital along the axis of Vzz holds 0.67 electrons, and the two across it 0.83 each on average; Al5's p orbital along the axis of Vzz holds 0.78 electrons, and the two across it 0.85 each on average. These counts move charge from anions to cations, so they compare only between sites with like neighbours, and to about 0.03 electron. In our tests an imbalance of under 0.2 electron followed the gradient poorly.", "The gradient at Pd1 and Pd2 is what is left of large parts that cancel. In our repeats of gradients over 0.3 × 10²¹ V/m² that passed our other checks, our DFT code's and VASP's sizes differed by over a quarter at 3 of 36 sites of Pd and 12 of 55 of Pt.", "At Mg, Pd1 and Pd2, a coarser mesh of k-points may change the gradient by up to a quarter, or by 0.04 × 10²¹ V/m² where it is small."]}, "run_times": {"this_property": ["Our DFT code, r²SCAN single point with electric field gradients, 2 runs (28 atoms): 10 s (144 k-points) and 31 s (240 k-points) on 16 vCPUs.", "Our DFT code, r²SCAN single point (28 atoms, 192 k-points): 29 s on 16 vCPUs (AMD EPYC).", "Together these used 19 vCPU-minutes."]}}